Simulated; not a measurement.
{"title": "Diffusion of Y through IrAl, by Al vacancies", "series": ["Guests in IrAl, on the Al site", "Y in intermetallic compounds, on a host atom's site"], "method": "Plane-wave PAW DFT in our DFT code, in a neutral periodic cell of the ideal crystal, of fixed size, at 0 K, with no zero-point energy or spin–orbit coupling. The learned potential PET-OMat-S 1.0 proposed starting structures, and gives none of the values. r²SCAN relaxed them with quicker settings: a 2×2×2 k-mesh, a smearing of 0.2 eV, coarser grids, larger cores for a host's late metals, and plane waves that fade out around 390 eV. r²SCAN's energies are single points at those structures, on a 5×5×5 mesh (interpolated from a coarser one) with that cutoff at 570 eV and a search for lower electronic and magnetic states, and are extrapolated from a smearing of 0.1 eV to none. PBEsol, RPBE and optB86b-vdW gave single points on the coarse mesh, with spin only where r²SCAN has moments and with those structures stretched to each one's own lattice, and take r²SCAN's correction for the mesh.", "search": "The potential found 10 forms and tried 62 paths between them. r²SCAN then made 10 relaxations, screened the saddles that could matter by single points, and made 2 climbing-image elastic bands, from bent starts. No saddle's vibrations were calculated. The search allows one vacancy, within 5.4 Å of the guest, and at most one host atom on a wrong site, so it leaves out clusters of vacancies. This is diffusion through the perfect lattice, while in a real film grain boundaries are often much faster.", "definitions": "The migration barrier is the highest saddle of the lowest path found on which the guest can travel without end, over the defect's lowest form. The pair has to travel as a whole, so the vacancy must also get round the guest, or leave it and come back. A binding energy is positive where the two attract. The activation energies are the highest saddle over the lone guest on its site, with and without the cost of making the vacancy, and hold at low temperature while few guests are paired. But where a vacancy costs less than the binding energy, most guests on these sites are paired in equilibrium, so the one with equilibrium vacancies counts from the pair, and equals the migration barrier. Clusters aren't allowed for. A guest that prefers another sort of site has to pay that difference too. A removed host atom joins its own pure element (face-centred cubic Ir; face-centred cubic Al), so energies for different sites aren't for one equilibrium. A relaxation volume is by how much the defect would swell a free crystal, and directions are on the conventional cell's three axes.", "known_errors": "Against measurements, the main method's activation energies with equilibrium vacancies, taken at a pure element's chemical potential or midway between the two and not at these records' narrower limits, were 51% off on average (2.25 eV, and at worst 101% too high, for Mo in MoSi₂) for 10 cases in TiC, ZrC, NbC, NiAl, MoSi₂, TiSi₂, CoSi₂ and TiN, and 9 were too high. That misses our mark for the values. The other functionals erred alike. The cell's size and the search's limits explain a part. The rest, which wasn't tested, is probably that real samples are off stoichiometry, and diffuse by clusters of defects or along boundaries. So diffusion in a real film may be many decades faster. The barrier wasn't checked apart from the other terms. In tests, a final mesh 1.6 times as dense moved 9 barriers by 0.01 eV on average (0.4% of their size, and 0.03 eV at most), and 21 vacancies' formation energies by 0.03 eV on average (1.4% of their size, and 0.13 eV at most). Cells of twice the size moved 14 barriers by 0.09 eV on average (3.0% of their size, and 0.39 eV at most), and 12 vacancies' formation energies by 0.07 eV on average (2.3% of their size, and 0.29 eV at most). VASP in our DFT code's place moved 7 barriers by 0.01 eV on average (0.3% of their size, and 0.02 eV at most), and 4 vacancies' formation energies by 0.01 eV on average (0.3% of their size, and 0.02 eV at most). The search can miss a lower path or form. Of 53 routes that a test searched again, twice as hard and with other potentials, 4 ended with a saddle or a resting form over 0.1 eV lower, and 2 with one that much higher, by up to 23% of the barrier. Binding energies are less sure in proportion. The denser mesh moved 7 of them by 0.03 eV on average (9% of their size, and 0.06 eV at most), and the larger cells moved 10 by 0.04 eV (10%, and 0.14 eV at most).", "host": {"name": "IrAl", "structure": "CsCl type", "space_group": "Pm-3m (221)", "r²SCAN lattice constants, Å": [2.994, 2.994, 2.994], "r²SCAN bulk modulus, GPa": 250, "supercell": "108 sites, at least 12.7 Å from their images", "formation energy, eV per atom": {"r²SCAN": -1.04, "PBEsol": -0.93, "RPBE": -0.92, "optB86b-vdW": -0.93}, "r²SCAN mean Bader charges, e": {"Ir": -2.33, "Al": 2.33}}, "values": {"migration barrier, eV": {"r²SCAN": 2.3, "PBEsol": 2.24, "RPBE": 2.01, "optB86b-vdW": 2.13}, "vacancy's formation energy, eV": {"against pure Al": {"r²SCAN": 1.37, "PBEsol": 1.52, "RPBE": 1.24, "optB86b-vdW": 1.32}}, "binding energy of the lowest pair, eV": {"r²SCAN": 0.05, "PBEsol": 0.04, "RPBE": 0.03, "optB86b-vdW": 0.03}, "activation energy at a fixed concentration of vacancies, eV": {"r²SCAN": 2.25, "PBEsol": 2.2, "RPBE": 1.98, "optB86b-vdW": 2.11}, "r²SCAN binding energy of a pair 5.19 Å apart, eV": 0.05, "the path's highest hop that moves the guest": {"in which": "the guest moves 2.75 Å", "its top over the lowest pair, eV": {"r²SCAN": 2.3, "PBEsol": 2.24, "RPBE": 2.01, "optB86b-vdW": 2.13}}, "directions": "That barrier is for travel in all three dimensions.", "agreement": "r²SCAN, PBEsol, RPBE and optB86b-vdW put the migration barrier from 2.01 to 2.30 eV, a spread of 13% of r²SCAN's value."}, "rates": {"about": "Each is log₁₀ of a rate in s⁻¹, as ν exp(−E/kT) with that functional's energy. ν is 4 THz, the frequency in a sine-shaped well of the limiting hop's r²SCAN height, length and mass. That leaves out the entropy and the number of equivalent hops, which can add two or more decades, and an error of 0.1 eV is 0.75 decades at 400 °C.", "one pair's passages over the highest saddle": {"100 °C": {"r²SCAN": -18.4, "PBEsol": -17.7, "RPBE": -14.5, "optB86b-vdW": -16.2}, "400 °C": {"r²SCAN": -4.6, "PBEsol": -4.2, "RPBE": -2.4, "optB86b-vdW": -3.4}, "800 °C": {"r²SCAN": 1.8, "PBEsol": 2.1, "RPBE": 3.2, "optB86b-vdW": 2.6}}}, "the lowest form, in r²SCAN": {"form": "The guest is on a site of Al, 0.03 Å from its centre. Empty site: Al (5.2 Å from the guest).", "guest's nearest atoms' distances, Å": {"Ir": [2.71, 2.71, 2.71, 2.71, 2.72, 2.72, 2.72, 2.74], "Al": [3.01, 3.01, 3.01, 3.04, 3.04, 3.04]}, "guest's Bader charge, e": 1.59, "guest's Bader volume, Å³": 11.1, "guest's moment, μB": 0.0, "relaxation volume, Å³": 5.2, "atoms around the guest (x y z from it, Å)": "Ir -1.56 1.56 1.56; Ir -1.55 1.55 -1.58; Ir -1.55 -1.58 1.55; Ir 1.58 1.55 1.55; Ir 1.58 1.55 -1.58; Ir -1.55 -1.58 -1.58; Ir 1.58 -1.58 1.55; Ir 1.58 -1.58 -1.58; Al 0.00 0.00 3.01; Al 0.00 3.01 0.00; Al -3.01 0.00 0.00; Al 0.02 -0.02 -3.04; Al 0.02 -3.04 -0.02; Al 3.04 -0.02 -0.02"}, "the highest saddle, in r²SCAN": {"on a hop in which": "the guest moves 2.75 Å", "guest's nearest atoms' distances, Å": {"Ir": [2.52, 2.52, 2.53, 2.53]}, "guest's Bader charge, e": 1.65, "guest's Bader volume, Å³": 13.0, "guest's moment, μB": 0.0, "relaxation volume, Å³": 11.5, "atoms around the guest (x y z from it, Å)": "Ir 0.00 -1.80 1.77; Ir 0.00 1.80 1.77; Ir 0.00 -1.79 -1.78; Ir 0.00 1.79 -1.78; Al -1.45 0.00 2.96; Al 1.45 0.00 2.96; Al -1.45 0.00 -2.98; Al 1.45 0.00 -2.98; Al -1.46 -2.98 -0.01; Al 1.46 -2.98 -0.01; Al -1.46 2.98 -0.01; Al 1.46 2.98 -0.01"}, "path": {"about": "Energies here are r²SCAN's with the quicker settings, over form A, which is the lowest with the final ones. These hops can be repeated without end, and each round advances the guest by 2.12 Å along [1 0 1] on average.", "forms": {"A": {"energy, eV": 0.0, "form": "The guest is on a site of Al, 0.03 Å from its centre. Empty site: Al (5.2 Å from the guest)."}, "B": {"energy, eV": 0.05, "form": "The guest is on a site of Al, 0.12 Å from its centre. Empty site: Al (2.9 Å from the guest)."}, "C": {"energy, eV": 0.08, "form": "The guest is on a site of Al, 0.02 Å from its centre. Empty site: Al (4.2 Å from the guest)."}}, "hops": [{"from": "B", "to": "C", "in which": "an atom of Al moves 2.87 Å", "top, eV": 2.21}, {"from": "C", "to": "B", "in which": "an atom of Al moves 2.87 Å", "top, eV": 2.21}, {"from": "B", "to": "B", "in which": "the guest moves 2.75 Å", "top, eV": 2.26}]}, "notes_on_the_results": {"doubts": ["In r²SCAN this ideal crystal would gain by forming vacancies at any chemical potentials, so a real one probably differs from it, and nothing is given for an equilibrium."]}, "run_times": ["r²SCAN relaxation of the perfect supercell, in our DFT code (108 atoms): 48 s on 16 vCPUs (AMD EPYC).", "r²SCAN single points at the full cutoff, on the fine mesh with a search for lower electronic states, and on the coarse mesh, in our DFT code, 7 runs (107 to 108 atoms): 35 to 57 s each on one H100.", "single points in PBEsol, RPBE, optB86b-vdW, in our DFT code, 4 runs (107 to 108 atoms): 11 to 23 s each on one H100.", "relaxations of a reference crystal or molecule in each functional, in our DFT code, 8 runs (1 to 2 atoms): 6 to 21 s each on 8 vCPUs (AMD EPYC, Intel Xeon).", "a search for forms and paths with the learned potential PET-OMat-S 1.0, which only proposes structures (107 atoms): 365 s on 8 vCPUs (Intel Xeon).", "a stretch of the search for the lowest path, which is many r²SCAN relaxations and elastic bands, in our DFT code (107 atoms): 49 s on one H100.", "a search for single sites' forms with the learned potential PET-OMat-S 1.0, which only proposes structures, 2 runs (107 to 108 atoms): 42 to 178 s each on 4 vCPUs (AMD EPYC, Intel Xeon).", "r²SCAN relaxations of one site, in our DFT code, 2 runs (107 to 108 atoms): 48 to 69 s each on 8 vCPUs (AMD EPYC, AMD EPYC 9755)."]}